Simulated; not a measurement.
{"formula": "CoU2F10·8H2O", "space_group": "P2_1/c", "property": "refractive index and optical absorption", "method": {"name": "r²SCAN+U+rVV10 by independent particles, moved to HSE06's gap, without excitons, local fields, phonons or spin–orbit coupling", "program": "dft", "known_error": "We have no test on magnets, and in our tests on 54 other crystals with direct gaps over 1.2 eV, it missed the refractive index measured below the gap by 3% on average."}, "notes": ["Spin–orbit coupling, which is left out, splits a partly filled f shell, and may change the gap and this spectrum markedly.", "The onsets share the error of HSE06's gap. We have no test on such magnets, and in our tests on four magnetic dioxides of actinides HSE06 missed the measured gap by 0.3 eV on average.", "The remaining notes are on the crystal's structure and ground state.", "A partly filled 5f shell has several states in r²SCAN, and a calculation can end in one that is up to 0.1 eV per atom above the lowest, with another gap and another ranking of the magnetic orders.", "The ground state's moments on uranium are the spins alone, without the orbital moments that spin–orbit coupling brings. The real moments on uranium, and their order, may be quite different, or they may vanish.", "r²SCAN puts the filled 5f levels of uranium too high and the empty ones too low, so the real gap may be much wider than r²SCAN's, as it was by 1.5 to 2 eV in our tests of three dioxides.", "With spin–orbit coupling a gap in r²SCAN+U+rVV10 is usually too narrow, so it needn't be nearer the real one than the gap without.", "r²SCAN+U+rVV10 can choose the wrong magnetic order, or give one to a crystal that really has none."], "caution": "Some of these results are doubtful; see the notes after them.", "structure": {"cell": {"a": 10.943, "b": 6.993, "c": 8.783, "beta": 94.53}, "sites": [["Co", "2a", 0, 0, 0], ["U", "4e", 0.4532, 0.1554, 0.8234], ["O", "4e", 0.0258, 0.2193, 0.4304], ["O", "4e", 0.1054, 0.6212, 0.3317], ["O", "4e", 0.165, 0.0221, 0.1333], ["O", "4e", 0.2125, 0.5668, 0.9602], ["H", "4e", 0.0225, 0.6746, 0.1617], ["H", "4e", 0.0975, 0.1364, 0.4465], ["H", "4e", 0.1464, 0.7382, 0.3759], ["H", "4e", 0.1691, 0.5271, 0.3129], ["H", "4e", 0.1866, 0.1417, 0.1864], ["H", "4e", 0.2402, -0.0175, 0.0899], ["H", "4e", 0.2582, 0.5929, 0.0576], ["H", "4e", 0.2772, 0.5368, 0.8936], ["F", "4e", 0.2521, 0.1666, 0.7864], ["F", "4e", 0.3847, 0.5651, 0.4979], ["F", "4e", 0.3848, 0.64, 0.2028], ["F", "4e", 0.3969, 0.0232, 0.2875], ["F", "4e", 0.4307, 0.2067, 0.5624]], "relaxed_in": "r²SCAN+U+rVV10 (U = 2.3 eV on Co)", "starting_structure": "a measured one from the Crystallography Open Database"}, "values": {"refractive_index_at_long_wavelengths": 1.53, "electronic_permittivity": 2.33, "refractive_index_at_589_nm": 1.54, "refractive_index_at_589_nm_by_polarisation": {"along b": 1.53, "at 42° from c": 1.54, "at 47° from a": 1.55}, "birefringence_at_long_wavelengths": 0.014, "birefringence_at_589_nm": 0.015, "abbe_number": 66, "onset_of_direct_absorption_at_1_per_μm_eV": 3.53, "onset_above_band_gap_eV": 0.01, "onset_of_direct_absorption_at_10_per_μm_eV": 7.65, "direct_absorption_at_589_nm_per_μm": 0, "efficiency_of_an_ideal_solar_cell_0.5_μm_thick_by_direct_absorption_percent": 0.7}, "ground_state": {"method": "r²SCAN+U+rVV10", "program": "dft", "energy_above_hull_meV_per_atom": 0, "magnetic_order": "ferrimagnetic", "kind_of_order_is_decided_in_this_method": false}, "notes_on_the_results": {"notes": ["Every transition is moved up by 2.44 eV, which makes the least direct gap 3.52 eV, as in HSE06. That is also its band gap.", "The transition across r²SCAN+U+rVV10's least direct gap, at Γ, is forbidden or nearly so: its Kane energy 2|p|²/m is under 0.01 eV. No transition at that point up to 3.0 eV higher has a mean Kane energy of 1 eV.", "Some polarisation reaches 1 per μm at 3.52 eV, but from 4.11 to 4.58 eV none does, and only at 4.64 eV do they all. The first polarisation lies perpendicular to the ab plane and the last at 3° from a, 85° apart. In between, the strongest absorption falls back to 0.00 per μm, at 4.30 eV.", "Up to 11 eV, the mean ε₂, smoothed by 0.1 eV, has peaks of 0.11 at 4.7 eV, 0.57 at 8.0 eV, 1.2 at 8.9 eV and 1.1 at 9.7 eV.", "The shift exceeds the gap that it corrects, so the strength of the absorption near the edge is uncertain. Where that absorption is strong, the index is uncertain too, even at long wavelengths. In a magnet one shift for all transitions is crude, and those within an ion's own shell, which colour many such crystals, are missing. Local fields would lower the index and the absorption most for light polarised perpendicular to its layers. In our tests on four layered semiconductors, that index less the one within the layers was 0.2 to 0.6 too high, so a large birefringence may be half the real one, and a small one many times too small or of the wrong sign. With uranium, spin–orbit coupling could lower the edge by anything from almost nothing to about 1.2 eV, and no value from this spectrum is corrected for that. If p, d or f levels of uranium form a band edge, spin–orbit coupling mixes them, which can brighten a weak or forbidden transition, though not one that parity forbids, and can shrink the spread between polarisations. r²SCAN+U+rVV10 misplaces the f levels of uranium, so the transitions from or to them are unreliable.", "A weaker band lies below the main absorption, and the onset at 1 per μm may be either's.", "The remaining notes are on the crystal's structure and ground state.", "The magnetic order is undecided, since the lowest states are too close to rank with confidence.", "An earlier run with moments ended about 22 meV per atom below the ground state that is given, in a state of the electrons that the final runs didn't find again. So the crystal's energy is probably too high by about that, and the differences between its magnetic orders are in doubt.", "The ground state's band edges weren't searched for again with spin–orbit coupling, so its gap with that may be too wide."]}, "run_times": {"this_property": ["HSE06 single point with band energies, 2 runs (74 atoms, 12 k-points, bands at 7 k-points, spin-polarised): 20 to 21 min each on 32 vCPUs (AMD EPYC).", "PBEsol+U single point, 2 runs (74 atoms, 9 k-points, spin-polarised): 59 s to 3.5 min each on 16 vCPUs (AMD EPYC).", "PBEsol+U search for the lowest filling of the orbitals (74 atoms, 9 k-points, spin-polarised, light settings): 3.0 min on 16 vCPUs (AMD EPYC).", "r²SCAN+U+rVV10 single point with independent-particle optics, 2 runs (74 atoms, 72 k-points, spin-polarised): 18 min (1 k-point for the optics, 145 empty bands) and 64 min (227 empty bands, k·p interpolation between the k-points) on 16 vCPUs (AMD EPYC).", "Together these used 46 vCPU-hours."]}}